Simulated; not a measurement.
{"formula": "C8H20Br4N2Pb", "space_group": "P2_1/c", "property": "refractive index and optical absorption", "method": {"name": "r²SCAN with spin–orbit coupling, by independent particles, with the shift that would give HSE06's gap without the coupling, and without excitons, local fields or phonons", "program": "dft", "known_error": "In our tests it missed 15 measured gaps of compounds of Tl, Pb or Bi by 0.4 eV on average, mostly too low, and eight refractive indices were 4% too high."}, "notes": ["Each transition is smeared by 0.1 eV, which limits how well an onset is placed.", "Local fields would lower the index and the absorption most for light polarised perpendicular to its layers. In our tests on four layered semiconductors, that index less the one within the layers was 0.2 to 0.6 too high, so a large birefringence may be half the real one, and a small one many times too small or of the wrong sign.", "If this is a halide perovskite, its gap with the coupling is far too narrow: in our tests by 0.5 eV with germanium, and in static cubic cells by 1.1 to 2.1 with tin and 1.5 with lead.", "The remaining notes are on the crystal's structure and ground state.", "Without spin–orbit coupling, the gap in r²SCAN+rVV10 of a halide of Tl or Pb is typically about 10% too narrow.", "With spin–orbit coupling a gap in r²SCAN+rVV10 is usually too narrow, so it needn't be nearer the real one than the gap without."], "structure": {"cell": {"a": 13.141, "b": 7.849, "c": 8.458, "beta": 109.22}, "sites": [["N", "4e", 0.1955, 0.0199, 0.5238], ["H", "4e", 0.128, -0.0258, 0.5456], ["H", "4e", 0.1832, 0.48, 0.8968], ["H", "4e", 0.2063, 0.1459, 0.5632], ["H", "4e", 0.2696, 0.7178, 0.0856], ["H", "4e", 0.3222, 0.6376, 0.3872], ["H", "4e", 0.333, 0.0788, 0.8342], ["H", "4e", 0.399, 0.1004, 0.5615], ["H", "4e", 0.4203, 0.6058, -0.0079], ["H", "4e", 0.4812, 0.709, 0.2914], ["H", "4e", 0.4788, 0.5048, 0.6558], ["Pb", "2a", 0, 0, 0], ["C", "4e", 0.2914, 0.5844, 0.1137], ["C", "4e", 0.3445, 0.5529, 0.302], ["C", "4e", 0.3975, 0.536, 0.0866], ["C", "4e", 0.4544, 0.5766, 0.2742], ["Br", "4e", 0.0476, 0.6902, 0.2222], ["Br", "4e", 0.2358, 0.0766, 0.155]], "relaxed_in": "r²SCAN+rVV10", "starting_structure": "a measured one from the Crystallography Open Database"}, "values": {"refractive_index_at_long_wavelengths": 1.83, "electronic_permittivity": 3.37, "refractive_index_at_589_nm": 1.93, "refractive_index_at_589_nm_by_polarisation": {"nearly perpendicular to the bc plane": 1.88, "along b": 1.94, "at 4° from c": 1.96}, "birefringence_at_long_wavelengths": 0.044, "birefringence_at_589_nm": 0.083, "abbe_number": null, "onset_of_direct_absorption_at_1_per_μm_eV": 2.54, "onset_above_band_gap_eV": 0.0, "onset_of_direct_absorption_at_10_per_μm_eV": 3.51, "direct_absorption_at_589_nm_per_μm": 0, "efficiency_of_an_ideal_solar_cell_0.5_μm_thick_by_direct_absorption_percent": 11.1}, "ground_state": {"method": "r²SCAN+rVV10", "program": "dft", "energy_above_hull_meV_per_atom": 111, "magnetic_order": "none"}, "notes_on_the_results": {"notes": ["Every transition is moved up by 0.34 eV, which without the coupling would make the least direct gap 3.31 eV, as in HSE06. The coupling narrows r²SCAN's least direct gap by 0.76 eV, to 2.20 eV, which the shift makes 2.54 eV. It narrows r²SCAN's band gap by 0.76 eV, and the same change turns the 3.30 eV in HSE06 into 2.54 eV.", "Some polarisation reaches 1 per μm at 2.54 eV, and at 3.14 eV all of them do, a spread of 0.60 eV. The first polarisation lies along b and the last perpendicular to the bc plane, 90° apart.", "Up to 10 eV, the mean ε₂, smoothed, has 5 peaks, of which the lowest in energy and the most prominent are 0.53 at 2.8 eV, 2.1 at 4.6 eV, 1.9 at 5.3 eV and 2.0 at 6.3 eV.", "The mean index rises by 0.1355 from 656 to 486 nm, for an Abbe number of 6.8, which doesn't count, since the crystal absorbs at or near those wavelengths.", "Sunlight (AM1.5G) offers 5.7 mA/cm² above the band gap of 2.54 eV, of which a film 500 nm thick on a mirror, with no reflection at its front, absorbs 5.4. With only the radiative loss of a perfect absorber with that gap, a film's efficiency would be 11.1%.", "Without the coupling, by the same functional and shift, absorption would reach 1 per μm at 3.31 eV, which is 0.01 eV above its band gap of 3.30 eV; the spread between polarisations would be 0.83 eV; the index at 589 nm would be 1.87; the Abbe number would be 17.3; a film's efficiency would be 2.1%."]}, "run_times": {"this_property": ["r²SCAN single point, 2 runs (70 atoms): 10 s (12 k-points) and 22 s (60 k-points) on 16 vCPUs (AMD EPYC).", "r²SCAN single point with band energies, 2 runs (70 atoms, 12 k-points): 17 s (bands at 22 k-points) and 70 s (bands at 59 k-points) on 16 vCPUs.", "HSE06 single point with band energies (70 atoms, 12 k-points, bands at 3 k-points): 72 s on 32 vCPUs (AMD EPYC).", "r²SCAN+SOC single point with band energies (70 atoms, 12 k-points, with a search for the band edges over many further k-points): 42 s on 16 vCPUs (AMD EPYC).", "r²SCAN+SOC single point with independent-particle optics (70 atoms, 24 k-points, 192-point k-mesh for the optics, 374 empty bands): 73 min on 32 vCPUs (AMD EPYC).", "r²SCAN single point with independent-particle optics, 2 runs (70 atoms, 24 k-points, 187 empty bands): 4.9 min (192-point k-mesh for the optics) and 16 min on 16 vCPUs (AMD EPYC).", "Together these used 46 vCPU-hours."]}}